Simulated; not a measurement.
{"material": "amorphous Ti₀.₇Y₀.₃O₁.₈₅ on 4H-SiC", "family": "amorphous insulators on GaN and silicon carbide", "design": {"channel": "4H-SiC", "host": "Ti", "guest": "Y", "share": 0.3, "nitrogen": 0}, "what": "one cell of amorphous Ti₀.₇Y₀.₃O₁.₈₅", "formula": "Ti24Y10O63", "method": "Quenched from the melt with the learned potential PET-MAD, which also gave the vibrations, and relaxed with its cell in r²SCAN (our DFT code). The gap with vibrations is from one snapshot, so its difference from the gap at rest is noisy. A gap is at Γ. It passes over one filled level for every 20 anions, and up to as many empty ones that are spread over fewer than ten atoms. Our DFT code is version 0.2.0, and VASP is version 6.6.1, in our patched build r10. PET-MAD gives forces in two ways, as the gradient of its energy and by a quicker direct prediction, which needn't agree with it. This cell was quenched with the gradient, and the glasses in the method's own check against measurements with the direct forces. The optical permittivity is from r²SCAN in VASP.", "check_against_measurements": {"summary": "Barriers for holes were compared with 18 photoemission values from three groups, mostly of simple oxides on GaN. A change of insulator within one group's values was 0.63 eV off, against 1.03 eV for predicting no change, but among the metal oxides alone it was hardly better than predicting no change. Barriers for electrons failed the same check (1.6 eV off, no better than no change), and oxynitrides, the interface's own dipole and the other properties are unchecked.", "properties": {"barrier for holes": {"bar": "missed, with an error in a change of 0.63 eV, where 0.5 was allowed and predicting no change gives 1.03", "least_change_taken_as_resolved": "0.65 eV"}}, "failed": {"barrier for electrons": "an error in a change of 1.63 eV, against a bar of 0.50 and 1.60 for predicting no change"}}, "known_limit": "Against 12 measured cases on GaN and SiC, ten of this method's conduction edges were within about 0.8 eV, as often high as low. MgO's was about 3 eV too low, and that of an oxide of Al and Ti 1.5 eV too high. So a change in the barrier for electrons between insulators was no better than predicting none.", "caveats": ["By our own rule, a cell is partly crystallised if its cations' strongest Bragg peak is over half a perfect crystal's. Glassy ones have 0.15 to 0.4 of it, and some lie between.", "The hybrid's gaps of these glasses can miss those of real films by about 2 eV either way. Silica's is 9.9 eV against a measured 8.9 (Afanas'ev and Stesmans, 2000), and MgO's barriers on GaN are 2.3 eV for holes and 0.1 for electrons, against a measured 1.2 and 2.8 (Supardan and colleagues, 2019)."], "quench_ps": 14.1, "partly_crystallised": false, "density_g_cm3": 3.986, "optical_permittivity_zz": 4.464, "gap_ev": {"r2scan": 3.487, "hse06": 4.687, "dielectric_dependent_pbe0": 5.207, "dielectric_dependent_pbe0_with_vibrations": 4.969}, "cations": {"Ti": {"anions_around": 5.167, "median_bond_angstrom": 1.907}, "Y": {"anions_around": 7.1, "median_bond_angstrom": 2.327}}, "largest_force_left_ev_angstrom": 0.029, "structure_from_learned_potential": {"lattice_angstrom": [[10.85, 0.0, 0.0], [0.0, 10.85, 0.0], [0.0, 0.0, 10.85]], "sites_fractional": [["O", 0.2498, 0.4242, 0.8906], ["O", 0.2496, 0.612, 0.7556], ["O", 0.0402, 0.1462, 0.6588], ["O", 0.4528, 0.4845, 0.3592], ["Ti", 0.3166, 0.2698, 0.9189], ["O", 0.1304, 0.5305, 0.1583], ["O", 0.2273, 0.9244, 0.6454], ["Ti", 0.048, 0.5568, 0.5414], ["Ti", 0.1162, 0.5073, 0.8237], ["O", 0.8079, 0.9232, 0.9857], ["O", 0.4895, 0.2098, 0.4711], ["Ti", 0.6191, 0.7757, 0.6392], ["O", 0.9771, 0.4183, 0.9126], ["O", 0.9832, 0.4571, 0.4294], ["O", 0.2247, 0.7776, 0.0216], ["Ti", 0.6626, 0.598, 0.9168], ["O", 0.6713, 0.4477, 0.84], ["O", 0.4619, 0.8963, 0.1249], ["Ti", 0.1377, 0.0786, 0.0348], ["Y", 0.7675, 0.4837, 0.6656], ["O", 0.2214, 0.1329, 0.4807], ["O", 0.8069, 0.6687, 0.8974], ["Y", 0.9701, 0.8868, 0.2807], ["O", 0.6386, 0.3048, 0.3233], ["Y", 0.9114, 0.5773, 0.059], ["Ti", 0.1734, 0.0696, 0.7194], ["Y", 0.6521, 0.2403, 0.8242], ["O", 0.8129, 0.0553, 0.7704], ["Ti", 0.9341, 0.8002, 0.5706], ["O", 0.3856, 0.8644, 0.8737], ["O", 0.058, 0.4464, 0.6683], ["O", 0.596, 0.631, 0.7247], ["O", 0.61, 0.6835, 0.2552], ["Ti", 0.2007, 0.8461, 0.4832], ["Ti", 0.943, 0.283, 0.0048], ["Y", 0.506, 0.5254, 0.1636], ["Y", 0.8348, 0.3713, 0.3266], ["O", 0.5613, 0.0636, 0.9377], ["Ti", 0.3907, 0.7685, 0.0296], ["O", 0.8951, 0.6289, 0.5922], ["O", 0.9748, 0.8531, 0.7404], ["Y", 0.1029, 0.2923, 0.4984], ["Ti", 0.2532, 0.099, 0.3249], ["Ti", 0.7923, 0.0623, 0.0729], ["Ti", 0.5598, 0.1507, 0.3117], ["O", 0.1051, 0.7199, 0.5705], ["O", 0.1757, 0.2702, 0.2941], ["O", 0.6884, 0.5295, 0.0658], ["O", 0.1469, 0.7652, 0.3226], ["O", 0.8481, 0.0345, 0.2208], ["O", 0.2043, 0.4857, 0.474], ["O", 0.481, 0.63, 0.9667], ["O", 0.8321, 0.2931, 0.7144], ["O", 0.5661, 0.0002, 0.3899], ["O", 0.4665, 0.3223, 0.8847], ["Ti", 0.5585, 0.073, 0.5605], ["Ti", 0.3518, 0.5543, 0.4733], ["O", 0.9102, 0.2319, 0.471], ["O", 0.1401, 0.2569, 0.0284], ["Y", 0.422, 0.5115, 0.7892], ["O", 0.7165, 0.0999, 0.5583], ["O", 0.056, 0.6397, 0.8953], ["O", 0.4332, 0.4682, 0.5909], ["O", 0.3231, 0.1159, 0.0134], ["O", 0.3039, 0.9396, 0.3758], ["O", 0.9368, 0.3592, 0.1489], ["O", 0.3421, 0.7244, 0.4765], ["O", 0.623, 0.1049, 0.1563], ["O", 0.1448, 0.0253, 0.1966], ["O", 0.0355, 0.9174, 0.4767], ["O", 0.8493, 0.7789, 0.4041], ["O", 0.7042, 0.4948, 0.4595], ["O", 0.6377, 0.8558, 0.8204], ["O", 0.9719, 0.1045, 0.0236], ["O", 0.5178, 0.1147, 0.7204], ["O", 0.7808, 0.2256, 0.9905], ["Ti", 0.7344, 0.6504, 0.3647], ["Ti", 0.5591, 0.3783, 0.4814], ["O", 0.1443, 0.0009, 0.876], ["O", 0.6242, 0.3401, 0.6238], ["O", 0.7761, 0.8392, 0.6377], ["Ti", 0.8669, 0.1641, 0.6235], ["O", 0.5077, 0.9085, 0.6273], ["Ti", 0.1913, 0.3696, 0.1595], ["Ti", 0.4727, 0.0569, 0.0795], ["Y", 0.1671, 0.7923, 0.8116], ["Ti", 0.1633, 0.6969, 0.1717], ["O", 0.6073, 0.7298, 0.4819], ["O", 0.2696, 0.1952, 0.7734], ["O", 0.0052, 0.7466, 0.134], ["O", 0.4052, 0.136, 0.2408], ["Ti", 0.8205, 0.8992, 0.8135], ["O", 0.3476, 0.3809, 0.1205], ["O", 0.8327, 0.5679, 0.2593], ["Y", 0.4759, 0.8168, 0.3411], ["Ti", 0.5083, 0.9569, 0.8051], ["O", 0.3614, 0.6823, 0.1828]]}, "structure_after_r2scan": {"lattice_angstrom": [[10.823, -0.023, 0.298], [-0.023, 10.899, 0.117], [0.298, 0.117, 10.766]], "sites_fractional": [["O", 0.2576, 0.421, 0.8938], ["O", 0.2656, 0.6181, 0.7652], ["O", 0.0357, 0.1458, 0.6641], ["O", 0.4513, 0.4869, 0.3591], ["Ti", 0.3146, 0.2607, 0.9035], ["O", 0.1258, 0.5262, 0.1563], ["O", 0.227, 0.922, 0.64], ["Ti", 0.0444, 0.5542, 0.5525], ["Ti", 0.1322, 0.5121, 0.8272], ["O", 0.8044, 0.9228, 0.9878], ["O", 0.48, 0.2147, 0.4761], ["Ti", 0.6236, 0.78, 0.6345], ["O", 0.9856, 0.4195, 0.917], ["O", 0.9455, 0.4476, 0.4778], ["O", 0.2264, 0.7751, 0.0254], ["Ti", 0.6695, 0.6048, 0.9097], ["O", 0.678, 0.4524, 0.8378], ["O", 0.4621, 0.8977, 0.1234], ["Ti", 0.1395, 0.0769, 0.0346], ["Y", 0.7647, 0.48, 0.6485], ["O", 0.22, 0.1322, 0.4868], ["O", 0.8113, 0.6846, 0.8934], ["Y", 0.9716, 0.8853, 0.2841], ["O", 0.6374, 0.3074, 0.3269], ["Y", 0.9113, 0.5804, 0.053], ["Ti", 0.1733, 0.0703, 0.7091], ["Y", 0.6565, 0.2396, 0.8259], ["O", 0.8026, 0.0516, 0.7673], ["Ti", 0.9388, 0.7977, 0.5791], ["O", 0.3846, 0.8664, 0.8741], ["O", 0.088, 0.4475, 0.6734], ["O", 0.6012, 0.6297, 0.7137], ["O", 0.6165, 0.687, 0.2496], ["Ti", 0.2017, 0.8437, 0.4808], ["Ti", 0.9464, 0.2821, 0.0082], ["Y", 0.5099, 0.5288, 0.1615], ["Y", 0.834, 0.367, 0.3348], ["O", 0.5707, 0.061, 0.9389], ["Ti", 0.3938, 0.7671, 0.0316], ["O", 0.9003, 0.6309, 0.6231], ["O", 0.975, 0.8547, 0.7429], ["Y", 0.1014, 0.2929, 0.5022], ["Ti", 0.2466, 0.1003, 0.3265], ["Ti", 0.7927, 0.0605, 0.0753], ["Ti", 0.553, 0.1578, 0.3113], ["O", 0.1088, 0.7153, 0.5738], ["O", 0.1711, 0.2686, 0.296], ["O", 0.6951, 0.5349, 0.0594], ["O", 0.1473, 0.7633, 0.3227], ["O", 0.8376, 0.0204, 0.2232], ["O", 0.1854, 0.4941, 0.4456], ["O", 0.487, 0.6323, 0.9647], ["O", 0.8249, 0.2902, 0.6936], ["O", 0.5579, 0.008, 0.3905], ["O", 0.4686, 0.3163, 0.8821], ["Ti", 0.5525, 0.0786, 0.5629], ["Ti", 0.3378, 0.5555, 0.4652], ["O", 0.9226, 0.2129, 0.4606], ["O", 0.1478, 0.2531, 0.0279], ["Y", 0.4369, 0.5051, 0.7848], ["O", 0.7107, 0.108, 0.5503], ["O", 0.0609, 0.6419, 0.8981], ["O", 0.4041, 0.465, 0.5876], ["O", 0.3268, 0.1119, 0.0064], ["O", 0.3031, 0.9415, 0.3708], ["O", 0.9359, 0.3479, 0.1557], ["O", 0.3445, 0.7242, 0.4704], ["O", 0.6209, 0.1111, 0.1549], ["O", 0.1418, 0.0249, 0.1986], ["O", 0.0367, 0.9153, 0.478], ["O", 0.8607, 0.7605, 0.4095], ["O", 0.6906, 0.5002, 0.4562], ["O", 0.6359, 0.8459, 0.8251], ["O", 0.9737, 0.1034, 0.0278], ["O", 0.5169, 0.1153, 0.726], ["O", 0.7861, 0.2257, 0.9874], ["Ti", 0.7352, 0.649, 0.3595], ["Ti", 0.5435, 0.3809, 0.4849], ["O", 0.1481, 0.0028, 0.8723], ["O", 0.6007, 0.3523, 0.6331], ["O", 0.7794, 0.8465, 0.6344], ["Ti", 0.8639, 0.1536, 0.6169], ["O", 0.5119, 0.9116, 0.6329], ["Ti", 0.1941, 0.3695, 0.157], ["Ti", 0.4733, 0.0594, 0.08], ["Y", 0.1734, 0.7957, 0.8158], ["Ti", 0.1589, 0.692, 0.1737], ["O", 0.6122, 0.7446, 0.4755], ["O", 0.268, 0.1991, 0.7571], ["O", 0.004, 0.745, 0.1381], ["O", 0.4001, 0.1427, 0.24], ["Ti", 0.8166, 0.8936, 0.8175], ["O", 0.3517, 0.3902, 0.1305], ["O", 0.8362, 0.5594, 0.2576], ["Y", 0.4812, 0.8214, 0.3353], ["Ti", 0.5133, 0.9558, 0.8094], ["O", 0.3641, 0.6813, 0.1843]]}, "run_times": ["r²SCAN and HSE06 on the channel's crystal in our DFT code (8 atoms): 8 s on 16 vCPUs (Intel Xeon).", "melt and quench of the insulator on the channel with PET-MAD, 10 runs (274 atoms): 628 to 1,758 s each on 16 vCPUs (AMD EPYC, Intel Xeon).", "r²SCAN relaxation of the stack in our DFT code, 10 runs (370 atoms): 175 to 387 s each on 16 vCPUs (AMD EPYC, Intel Xeon).", "melt, quench and vibrations of the glass with PET-MAD, on its energy's gradient, 6 runs (97 atoms): 3,360 to 3,659 s each on 4 vCPUs (AMD EPYC).", "r²SCAN relaxation of the glass in our DFT code, 6 runs (97 atoms): 145 to 357 s each on 16 vCPUs (AMD EPYC).", "levels of the glass in our DFT code, once with HSE06 and twice with dielectric-dependent PBE0, 6 runs (97 atoms): 196 to 452 s each on 16 vCPUs (AMD EPYC, Intel Xeon)."]}